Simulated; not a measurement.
{"formula": "IrPdB", "space_group": "Fdd2", "property": "dilute substitutional solute", "of": {"solute": "O", "on_the_site_of": "B"}, "method": {"name": "r²SCAN supercell, relaxed in a fixed cell and corrected for its strain", "program": "dft", "known_error": "In pure non-magnetic metals, plain r²SCAN missed 22 measured heats of solution by 0.13 eV on average and up to 0.5, 32 changes of volume by 0.6 Å³ and up to 3.8, with transition metals' the worst, and 18 bindings with a vacancy by 0.07 eV and up to 0.2, and all three heats at saturation were 0.3 to 0.7 eV too high; no compound was checked."}, "notes": ["One atom of O took the place of one of B in a supercell of 60 atoms that repeats every 9.5 Å, and the atoms were relaxed in the fixed cell.", "The values leave out spin–orbit coupling."], "structure": {"cell": {"a": 8.793, "b": 10.174, "c": 6.645}, "sites": [["Ir", "16b", 0.0121, 0.1328, 0], ["Pd", "16b", 0.0878, 0.1148, 0.5909], ["B", "16b", 0.0604, 0.236, 0.2679]], "relaxed_in": "r²SCAN", "starting_structure": "a measured one from the Crystallography Open Database"}, "values": {"replaces": "B", "heat_of_solution_from_its_element_eV": 1.96, "chemical_potential_of_the_replaced_atom_for_that_heat_from_its_element_eV": -0.81, "heat_of_solution_at_saturation_eV": 5.67, "change_of_volume_Å3_per_solute_atom": 2.7}, "ground_state": {"method": "r²SCAN", "program": "dft", "energy_above_hull_meV_per_atom": 0, "magnetic_order": "none"}, "notes_on_the_results": {"notes": ["Its heat of solution on B is 1.96 eV, counted from O₂ molecules. That is for the growth of the host that favours the solute most, with a chemical potential, counted from the element at 0 K, of −0.81 eV for B, in equilibrium with elemental Ir and solid Pd₄B from Alexandria. At saturation the heat on B is 5.67 eV, with chemical potentials, counted from the elements at 0 K, of −3.70 eV for O and −0.81 eV for B, in equilibrium with elemental Ir, solid B₂O₃ from the Materials Project and solid Pd₅B from the Materials Project. The higher the heat at saturation, the less dissolves there. The other elements' sites weren't calculated, and may be cheaper.", "Relaxing moves the nearest atoms: 4 Ir by between 0.05 Å inwards and 0.13 Å outwards; 3 Pd by 0.06 Å outwards. The O ends 0.30 Å off the site, and as nearest neighbours has 4 Ir at 1.99 to 2.49 Å and 3 Pd at 2.46 to 2.59 Å. By the cell's stress and the host's bulk modulus, each atom of O would swell the crystal by 2.7 Å³, or 22% of a mean atom's volume. This state has no moments, and no run started with one on the solute.", "No site between the atoms was calculated. The cell was relaxed again after the O had been pushed 0.3 Å off its place, so that no symmetry could hold it. That gained no more than 0.02 eV. A lower form may still have been missed. Zero-point motion and the entropy of vibrations are left out."]}, "run_times": {"this_property": ["Choice of a supercell: 3 s on 16 vCPUs (AMD EPYC).", "r²SCAN single point, 5 runs: from 39 s (12 atoms, 960 k-points) to 5.2 min (60 atoms, 192 k-points) on 16 vCPUs (AMD EPYC), summing to 8.9 min.", "r²SCAN relaxation in a fixed cell, 3 runs (60 atoms, 24 k-points): from 78 s to 97 s (both of those: 7 steps) on 16 vCPUs (AMD EPYC), summing to 4.3 min.", "Together these used 3.6 vCPU-hours.", "Its runs, timed or not, include those on the perfect crystal, but not any shared ones behind its elements' energies and its competing phases."]}}